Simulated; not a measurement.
{"formula": "Tl3Sc(BO3)2", "space_group": "P-3m1", "property": "refractive index and optical absorption", "method": {"name": "r²SCAN by independent particles, moved to HSE06's gap, without excitons, local fields, phonons or spin–orbit coupling", "program": "dft", "known_error": "In our tests on 54 crystals with direct gaps over 1.2 eV, it missed the refractive index measured below the gap by 3% on average, while Abbe numbers were about a quarter too high, and absorption near the edge was often only half the measured."}, "notes": ["Local fields, which are strong in a molecule or a molecular ion, would lower the index most along its bonds, and can halve the birefringence.", "The onsets share the error of HSE06's gap. In our tests on 56 compounds of Tl, Pb or Bi, HSE06 without spin–orbit coupling missed the measured gap by 0.5 eV on average, and was usually too wide.", "Coordinates of k are in the reciprocal axes of the conventional cell.", "The remaining notes are on the crystal's structure and ground state.", "The gap in r²SCAN is typically 20 to 30% too narrow, by our tests.", "With spin–orbit coupling a gap in r²SCAN is usually too narrow, so it needn't be nearer the real one than the gap without."], "caution": "Some of these results are doubtful; see the notes after them.", "values": {"refractive_index_at_long_wavelengths": 2.26, "electronic_permittivity": 5.12, "refractive_index_at_589_nm": 2.4, "refractive_index_at_589_nm_by_polarisation": {"across c": 2.48, "along c": 2.23}, "birefringence_at_long_wavelengths": 0.193, "birefringence_at_589_nm": 0.244, "abbe_number": 11, "onset_of_direct_absorption_at_1_per_μm_eV": 3.45, "onset_above_band_gap_eV": 0.1, "onset_of_direct_absorption_at_10_per_μm_eV": 3.5, "direct_absorption_at_589_nm_per_μm": 0, "efficiency_of_an_ideal_solar_cell_0.5_μm_thick_by_direct_absorption_percent": 1.4}, "structure": {"cell": {"a": 5.307, "c": 7.316}, "sites": [["Tl", "1a", 0, 0, 0], ["Tl", "2d", "1/3", "2/3", 0.2143], ["Sc", "1b", 0, 0, 0.5], ["B", "2d", "1/3", "2/3", 0.6693], ["O", "6i", 0.1835, 0.8165, 0.6717]], "relaxed_in": "r²SCAN", "starting_structure": "a calculated one from the Alexandria database"}, "ground_state": {"method": "r²SCAN", "program": "dft", "energy_above_hull_meV_per_atom": 17, "magnetic_order": "none"}, "notes_on_the_results": {"notes": ["Every transition is moved up by 0.61 eV, which makes the least direct gap 3.45 eV, as in HSE06. The band gap in HSE06 is 3.36 eV, and without phonons nothing is absorbed between the two.", "The transition across r²SCAN's least direct gap, at a point near k = (0.25, 0.25, 0.5), is allowed: its Kane energy 2|p|²/m is 1.41 eV, as a mean over polarisations (2.1 across c and 0.00 along c).", "The polarisations' onsets lie close together: their spread, from where one reaches 1 per μm to where all do, is 0.02 eV.", "Up to 10 eV, the mean ε₂, smoothed by 0.1 eV, has peaks of 8.3 at 4.4 eV and 6.4 at 6.2 eV.", "Spin–orbit coupling, which is left out, narrows the least direct gap by 0.16 eV, and may move the onsets by as much."]}, "run_times": {"this_property": ["HSE06 single point with band energies (12 atoms, 72 k-points, bands at 5 k-points): 23 s on 16 vCPUs (Intel Xeon).", "r²SCAN single point with independent-particle optics (12 atoms, 108 k-points, 89 bands, k·p interpolation between the k-points): 39 s on 4 vCPUs (Intel Xeon).", "r²SCAN single point with independent-particle optics (12 atoms, 108 k-points, 1 k-point for the optics, 25 empty bands): 12 s on 4 vCPUs (Intel Xeon).", "Together these used 9.5 vCPU-minutes."]}}